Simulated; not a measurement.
{"formula": "KLaTe2", "space_group": "R-3m", "property": "point defect", "of": {"defect": "La vacancy"}, "method": {"name": "HSE06 supercell at one k-point, with the atoms held where r²SCAN+rVV10 left them after a search in PBEsol, and corrected for its size", "program": "VASP 6.6.1, with our DFT code for the band gap and the permittivities, and pydefect 0.10.1 for the correction", "known_error": "This sort of defect wasn't checked systematically, but donors' levels deeper than 0.1 eV were 0.3 eV from measured ones on average, and anion vacancies' 0.5 eV; it binds localised holes less deeply than our study in r²SCAN, by up to 2 eV in the widest gaps."}, "notes": ["Charges from +3 to −3 were calculated, in a supercell of 48 atoms whose images lie 12.7 Å apart. There, at one mean-value k-point, away from Γ, VASP relaxed 41 defect structures with PBEsol, and then, with r²SCAN+rVV10, the best at each charge that the defect held. A relaxation stops, often at its first step in the second functional, once it is predicted to gain under 4 meV more in the first or 8 meV in the second, and that gain is counted. One that runs out of steps may have up to 50 meV left. The size correction (after Kumagai and Oba) uses a static permittivity of 7.5 to 13.7 by axis.", "The remaining notes are on the crystal's structure and ground state.", "The gap in r²SCAN+rVV10 is typically 20 to 30% too narrow, by our tests.", "With spin–orbit coupling a gap in r²SCAN+rVV10 is usually too narrow, so it needn't be nearer the real one than the gap without."], "caution": "Some of these results are doubtful; see the notes after them.", "structure": {"cell": {"a": 4.686, "c": 24.219}, "sites": [["K", "3a", 0, 0, 0], ["La", "3b", 0, 0, 0.5], ["Te", "6c", 0, 0, 0.2402]], "relaxed_in": "r²SCAN+rVV10", "starting_structure": "a measured one from the Crystallography Open Database"}, "values": {"host_band_gap_eV": 2.2, "stable_charges": [3, 2, 1, -1, -3], "further_charges_may_be_stable": true, "transition_levels": [{"charges": "+3/+2", "above_valence_band_eV": 0.31, "below_conduction_band_eV": 1.89}, {"charges": "+2/+1", "above_valence_band_eV": 0.49, "below_conduction_band_eV": 1.72}, {"charges": "+1/-1", "above_valence_band_eV": 1.07, "below_conduction_band_eV": 1.13}, {"charges": "-1/-3", "above_valence_band_eV": 1.14, "below_conduction_band_eV": 1.06}]}, "ground_state": {"method": "r²SCAN+rVV10", "program": "our DFT code", "energy_above_hull_meV_per_atom": 0, "magnetic_order": "none"}, "notes_on_the_results": {"notes": ["VASP then ran HSE06 on eight of the defect's structures and on the perfect cell, with the atoms held. Those are the states that were stable in r²SCAN or might become so, and the hybrid hasn't tested any other charge. The valence-band top is the perfect cell's highest level, moved by r²SCAN's step from its k-point to the true top, and the gap of 2.2 eV is HSE06's by our DFT code. These values leave out spin–orbit coupling, which narrows the ground state's gap by 0.25 eV.", "As the Fermi level rises through the gap, the defect's charge goes from +3 to +2, then +1, then −1, then −3. (+3/+2) lies 0.31 eV above the valence-band top and 1.89 eV below the conduction-band bottom. (+2/+1) lies 0.49 eV above the valence-band top and 1.72 eV below the conduction-band bottom. (+1/−1) lies 1.07 eV above the valence-band top and 1.13 eV below the conduction-band bottom. It takes more than one electron at once (negative U), and there the charge 0 lies 0.58 eV higher. (−1/−3) lies 1.14 eV above the valence-band top and 1.06 eV below the conduction-band bottom. It takes more than one electron at once (negative U), and there the charge −2 lies 0.27 eV higher.", "Counting from the valence-band top, the study from r²SCAN+rVV10's energies, in the same gap, has (+3/+2) at 0.16 eV; (+2/+1) at 0.40 eV; (+1/−2) at 0.90 eV; (−2/−3) at 1.23 eV. That study's energy at a charge of −2 isn't plain r²SCAN's, whose self-interaction tends to spread a carrier. The trapped hole's energy is taken from its orbital, as calculated in the same structure without that carrier.", "At a charge of −3, its 6 nearest Te (at first 3.24 Å away) move about 0.15 Å outwards. At a charge of −1, its 6 nearest Te (at first 3.24 Å away) move by up to 0.3 Å outwards and 0.8 Å inwards, and two Te have formed a bond of 2.78 Å. At a charge of +1, one Te atom nearby moves 2.8 Å, into the empty site, and then has 4 Te at 3.05 to 3.09 Å. At a charge of +2, with one unpaired electron and 90% of the atoms' spin on two Te, one Te atom nearby moves 3.2 Å, into the empty site, and then has 5 Te at 3.03 to 3.29 Å. At a charge of +3, one Te atom nearby moves 3.6 Å, into the empty site, and then has 5 Te at 2.79 to 3.05 Å.", "With self-interaction taken out, the study in r²SCAN traps a hole 1.23 eV from the valence-band top, at a charge of −2. Methods can differ by half an eV or more on such a carrier, even on one structure.", "At a charge of −1 or above, the vacancy's holes can bond the anions around it in many ways. So further starting structures brought those anions together, or moved one towards the empty site. The most promising new structures, if any, were also relaxed in r²SCAN+rVV10, and count where it finds them clearly lower. A still lower one isn't ruled out. Much of the conduction-band bottom lies on La, whose 4f levels r²SCAN+rVV10 misplaces, so the defect's levels are less sure than usual.", "At a charge of +1, +2 and +3 it has in effect become Te on La's site beside a vacancy of Te. No barrier to that change was calculated, so a plain vacancy may persist, with other levels. Only the nearest neighbours are listed, so longer bonds may be left out.", "The study in r²SCAN has these doubts, which the hybrid hasn't tested. With the Fermi level at the conduction-band bottom, K on La's site and a distant vacancy of K together cost 0.9 eV less, so there this vacancy may turn into such a pair.", "The charge +2 is stable by only 0.09 eV, which is within this method's error, so it may not be stable at all."]}, "run_times": {"this_property": ["Our DFT code, r²SCAN single point, 2 runs (4 atoms): 5 s (64 k-points) and 7 s (256 k-points) on 4 vCPUs (AMD EPYC).", "Our DFT code, r²SCAN single point with band energies, 2 runs (4 atoms, 64 k-points): 5 s (bands at 13 k-points) and 7 s (bands at 48 k-points) on 4 vCPUs (AMD EPYC).", "Our DFT code, HSE06 single point with band energies (4 atoms, 64 k-points, bands at 1 k-point): 24 s on 16 vCPUs (AMD EPYC).", "Our DFT code, r²SCAN single point with band energies (4 atoms, 108 k-points, bands at 4 k-points): 6 s on 4 vCPUs (AMD EPYC).", "Our DFT code, r²SCAN DFPT Γ-point phonons, permittivity and Born charges with their ground state (4 atoms, 108 k-points, further k-points of its own for the field's response): 29 s on 4 vCPUs (AMD EPYC).", "pydefect, finite-size charge corrections, 57 runs: 2 to 4 s each on 4 vCPUs (AMD EPYC), summing to 2.3 min.", "Its runs, timed or not, include those on the perfect crystal, and the semilocal search for the defect's structures."]}}